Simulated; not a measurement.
{"formula": "CuMg2Ta2O8", "space_group": "C2/c", "property": "magnetic ground state among collinear orders", "method": {"name": "r²SCAN", "program": "dft", "known_error": "On insulators without a U in our tests, it told rightly whether a magnet has a net moment or is an antiferromagnet in 124 of 135, missed measured ordered moments by 0.4 μB on average, and gave an order to 9 of 22 that really have none. Its competing phases and elements may have used any of our builds. Put on one zero, their energies agreed within 0.13 meV per atom in nine of ten, but about one magnetic run in fifty ended in another state."}, "notes": ["The moments are spins alone, and a site's is that within a sphere whose radius is about 0.4 of its atom's shortest bond.", "A label such as O1 counts that element's sites, in the structure's order.", "The values with spin–orbit coupling rest on a further run, with no atom moved and the spins started along c. All the others leave it out."], "caution": "Some of these results are doubtful; see the notes after them.", "structure": {"cell": {"a": 18.887, "b": 5.979, "c": 5.105, "beta": 91.67}, "sites": [["Cu", "4e", 0, 0.1477, 0.25], ["Mg", "8f", 0.2282, 0.1416, 0.2453], ["Ta", "8f", 0.1155, 0.3362, 0.7335], ["O", "8f", 0.0574, 0.132, 0.5632], ["O", "8f", 0.0716, 0.3888, 0.0667], ["O", "8f", 0.1869, 0.398, 0.4492], ["O", "8f", 0.1906, 0.1453, 0.8759]], "relaxed_in": "r²SCAN", "starting_structure": "a calculated one from the Materials Project"}, "values": {"magnetic_order": "ferromagnetic", "kind_of_order_is_decided_in_this_method": false, "net_moment_μB_per_formula_unit": 1.0, "magnetisation_T": 0.081, "site_moments_μB": {"Cu": 0.71, "O1": 0.08}, "with_spin_orbit": {"sizes_of_spin_moments_μB": {"Cu": 0.71}, "net_spin_moment_μB_per_formula_unit": 1.0}, "without_it_on_the_same_k_points": {"sizes_of_spin_moments_μB": {"Cu": 0.71}, "net_spin_moment_μB_per_formula_unit": 1.0}, "list_of_orders": [{"order": "spins opposed in none of the Cu–Cu pairs at 3.10 Å, none at 4.93 Å and all at 9.79 Å", "energy_meV_per_magnetic_atom": 0.0}, {"order": "parallel spins", "energy_meV_per_magnetic_atom": 0}, {"order": "spins opposed in none of the Cu–Cu pairs at 3.10 Å, all at 4.93 Å and half at 9.79 Å", "energy_meV_per_magnetic_atom": 0.1}, {"order": "spins opposed in half of the Cu–Cu pairs at 3.10 Å, half at 4.93 Å and half at 9.79 Å", "energy_meV_per_magnetic_atom": 2.5}, {"order": "spins opposed in all of the Cu–Cu pairs at 3.10 Å, none at 4.93 Å and half at 9.79 Å", "energy_meV_per_magnetic_atom": 4.9}]}, "ground_state": {"method": "r²SCAN", "program": "dft", "energy_above_hull_meV_per_atom": 65}, "notes_on_the_results": {"notes": ["By their coarse meshes of k-points, the list's energies can be several meV off.", "In a separate calculation of its elastic constants at 0 K, a strain lowered the structure's energy, so it came out mechanically unstable. These values are for it undistorted.", "The magnetic order is undecided, since the lowest states are too close to rank with confidence. One of them has opposed spins and no net moment, and the values are for another.", "This is the lowest state found from ten collinear starts. The list's distances and energies, per Cu, are from rougher runs with fewer k-points, on the structure relaxed from parallel spins. With the full k-points, and relaxed only where that promised a gain, the best other state lies within 0.1 meV per Cu of it. In the rougher runs, an opposed order at +2.5 meV per Cu has a gap in r²SCAN that is 0.18 eV wider than parallel spins'. The list leaves out further states, from +2.5 up.", "Without a U, the gap in r²SCAN of a compound with moments on an open d shell can be several times too narrow."]}}